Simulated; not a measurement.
{"formula": "K2NbF6", "space_group": "P4_2/mnm", "property": "magnetic ground state among collinear orders", "method": {"name": "r²SCAN", "program": "dft", "known_error": "On insulators without a U in our tests, it told rightly whether a magnet has a net moment or is an antiferromagnet in 124 of 135, missed measured ordered moments by 0.4 μB on average, and gave an order to 9 of 22 that really have none. Its competing phases and elements may have used any of our builds. Put on one zero, their energies agreed within 0.13 meV per atom in nine of ten, but about one magnetic run in fifty ended in another state."}, "notes": ["The moments are spins alone, and a site's is that within a sphere whose radius is about 0.4 of its atom's shortest bond. That holds only a third to three quarters of a 4d or 5d ion's spin."], "caution": "Some of these results are doubtful; see the notes after them.", "values": {"magnetic_order": "ferromagnetic", "kind_of_order_is_decided_in_this_method": false, "net_moment_μB_per_formula_unit": 1.0, "magnetisation_T": 0.068, "site_moments_μB": {"Nb": 0.47}}, "structure": {"cell": {"a": 5.491, "c": 11.387}, "sites": [["K", "4e", 0, 0, 0.334], ["Nb", "2a", 0, 0, 0], ["F", "4f", 0.2498, 0.2498, 0], ["F", "8j", 0.3275, 0.3275, 0.3679]], "relaxed_in": "r²SCAN", "starting_structure": "a calculated one from the Alexandria database"}, "ground_state": {"method": "r²SCAN", "program": "dft", "energy_above_hull_meV_per_atom": 36}, "notes_on_the_results": {"notes": ["The lowest orders that were compared lie within 1 meV per magnetic atom of each other, so in this method the crystal would order only below about 10 K, if at all, unless other pairs of spins couple more strongly.", "Another structure of this formula, one built by analogy with a form of Rb₂NbF₆, in space group P-3m1, lies 22 meV per atom below the crystal.", "The magnetic order is undecided, since the lowest states are too close to rank with confidence. One of them has opposed spins and no net moment, and the values are for another.", "This is the lowest state found from six collinear starts. An order that turns over less often, as with two layers up and two down, or unevenly, as with one spin in four, lies closer to parallel spins, at 0.0 meV per Nb with the full k-points, but isn't counted as the best other state.", "Without a U, the gap in r²SCAN of a compound with moments on an open d shell can be several times too narrow."]}}